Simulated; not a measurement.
{"formula": "Rb2CuCl4", "space_group": "Cmce", "property": "the elastic constants, and the bulk, shear and Young's moduli", "method": {"name": "small strains, starting from the crystal as relaxed in vdW-DF2", "program": "VASP 6.6.1", "run_in": "vdW-DF2", "as_run": ["VASP strained the relaxed crystal, in vdW-DF2."], "in_general": "The cell is strained slightly along each independent direction, its atoms are relaxed, and the elastic constants are read from the stresses, in the ground state's own method and magnetic order. The moduli are Hill's means for a dense polycrystal at 0 K. They say how a perfect crystal gives at first, and nothing of when it yields or breaks. Our DFT code, VASP or ABINIT gives the forces and stresses, and our own scripts fit the constants to them. Outside our DFT code they also relax the atoms, and they correct VASP's stress for its cutoff."}, "notes": ["VASP strained the relaxed crystal, in vdW-DF2."], "values": {"bulk_modulus_in_GPa": 18, "shear_modulus_in_GPa": 7, "Young's_modulus_in_GPa": 20}, "structure": {"cell": {"a": 16.017, "b": 7.294, "c": 7.292}, "sites": [["Rb", "8d", 0.3607, 0, 0], ["Cu", "4a", 0, 0, 0], ["Cl", "8d", 0.1549, 0, 0], ["Cl", "8f", 0, 0.2253, 0.2254]], "relaxed_in": "vdW-DF2", "starting_structure": "a measured one from the Crystallography Open Database"}, "notes_on_the_results": {"notes": ["Elastic constants in GPa (atoms relaxed under strains of about 1%, x along a and y in the plane of a and b): C₁₁ = 41.1, C₁₂ = 12.9, C₁₃ = 13.0, C₂₂ = 26.8, C₂₃ = 9.6, C₃₃ = 27.3, C₄₄ = 12.1, C₅₅ = 4.4, C₆₆ = 4.4.", "A polycrystal, by Hill's mean: bulk modulus 18.0 GPa, shear modulus 7.4 GPa, Young's modulus 19.6 GPa, Poisson's ratio 0.32."]}, "run_times": {"this_calculation": ["The learned potential PET-OMat, finite-difference Hessian to precondition DFT's relaxation, 7 runs (14 atoms): 15 to 17 s each on 4 vCPUs (Intel Xeon), summing to 1.9 min.", "VASP, vdW-DF2 relaxation in a fixed cell for the elastic constants, 7 runs (14 atoms, 8×8×8 k-mesh, spin-polarised): from 29 min (2 steps) to 2.3 h (8 steps) on 16 vCPUs, summing to 11 h.", "VASP, vdW-DF2 single point for the elastic constants (14 atoms, 8×8×8 k-mesh, spin-polarised): 15 min on 16 vCPUs (Intel Xeon).", "Together these used 178 vCPU-hours."]}}